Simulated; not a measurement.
{"material": "amorphous SiO₂/largely crystalline HfO₂ with an oxide layer of 75% In and 25% Ti", "family": "dipole layers between amorphous silica and largely crystalline hafnia", "design": {"dopant": "In", "codopant": "Ti", "share": 25}, "added_cations_1e14_per_cm2": {"In": 5.44, "Ti": 1.81}, "method": "Learned potentials made this structure. NEP89 quenched the two films, and PET-MAD relaxed them, and then, with every mass set to 25 u, melted the middle of the stack at 5000 K, held it at 3200 K for 4.5 ps, cooled it to 1400 K in 9 ps and then to 100 K, and relaxed it. r²SCAN at 500 eV (PAW, Γ point, dipole correction) then relaxed it for up to 12 steps, towards 0.12 eV/Å. Atoms tagged 0 stayed where the potentials put them, and those tagged 2 moved as one body. The undoped stacks' and crystalline oxides' values were calculated beforehand in the DFT code, with the same PAW files. A threshold shift is the vacuum step of a blank, which is the same stack with a layer of HfO₂, less this stack's.", "check_against_measurements": "This method missed its check: for six elements, differences between mean shifts were 0.32 V off, where 0.25 was allowed and predicting no change gives 0.44. That supports a large change's direction, and not its size. The other quantities are unchecked. No measured shift was compared for In. Measured with Ti alone, in other stacks: about +0.25 V for 1 nm of its oxide (Maeng et al., Applied Physics Letters 96, 082905, 2010).", "limits": "There is no silicon channel, gate metal or fixed charge, and the layer was put at the interface by hand. The potentials have no explicit long-range electrostatics. PET-MAD's energies favour large dipoles more than r²SCAN's do, so it probably exaggerates differences between layers. The slab's free faces can set its gap. The melt's height is fixed by an assumed volume for each oxide, which the added thickness mostly repeats.", "note": "This is one small glass. Its step scatters from glass to glass by 0.6 to 1.2 V, depending on the layer, so only the mean of many is a prediction. A state's shares are as the DFT code divides it among the atoms, and another division would give other shares.", "zero_of_the_shifts": "The blank only adds HfO₂ to HfO₂, which should shift nothing, yet its vacuum step lies 0.26 ± 0.05 V from that of the stack with no layer, for an unknown cause. So the zero of these shifts is unsure by about that much, and those from the blank were mostly more negative than the measured ones. This layer's mean shift is negative from the blank and positive from the stack with no layer, so the calculation doesn't show which way it moves a threshold.", "threshold_shift_of_all_cells_V": {"mean": -0.043, "standard_error": 0.065, "cells": 127, "mean_from_the_stack_with_no_layer": 0.22}, "r2SCAN": {"vacuum_step_hafnia_less_silica_eV": -0.951, "slab_gap_eV": 3.325, "highest_filled_state_shares": {"Si": 0.0, "O": 0.95, "Hf": 0.05, "In": 0.0, "Ti": 0.0}, "lowest_empty_state_shares": {"Si": 0.0, "O": 0.21, "Hf": 0.02, "In": 0.02, "Ti": 0.75}, "threshold_shift_V": -0.915, "largest_force_left_eV_per_angstrom": 0.167, "dopants": {"In": {"effective_coordination_number": 5.44, "oxygen_bond_angstrom": 2.166, "share_of_its_oxygens_on_Si": 0.29, "share_of_its_oxygens_on_Hf": 0.75}, "Ti": {"effective_coordination_number": 5.04, "oxygen_bond_angstrom": 1.934, "share_of_its_oxygens_on_Si": 0.27, "share_of_its_oxygens_on_Hf": 0.64}}, "Si_O_Si_bridges": 40, "oxygens_on_one_Si": 16, "O_O_bonds": 0}, "structure_from_the_learned_potentials": {"cell_angstrom": [10.5, 10.5, 29.0], "elements": "Si O O O O Si O Si O O O O O O O O Si O O O O Si Si O Si Si Si Si O O O O O O O O O Si O O O Si Si O O O Si O Si Si Si Si O O Si O O O O O O O Si Si O O Si Si O Si O O O O O O O Hf O O O O O O Hf Hf Hf Hf Hf Hf Hf O O Hf Hf Hf Hf Hf Hf Hf Hf Hf Hf O O O O O Hf O O O Hf O O Hf O O O O O O O O O O O O O Hf O O Hf O O O O O Hf O O O O O In In O O O O In O O O O O O In In Ti O Ti O In O", "tags": "000001100110010111111111100010001000000110111110011101001001010011111110221112121112121112222121111112212212211121221112221222122211222211122112111111111111111111111", "positions_angstrom": [[9.438, 1.567, 7.383], [3.667, 6.087, 7.543], [10.252, 8.343, 5.763], [7.912, 2.169, 7.536], [0.241, 3.894, 8.664], [6.208, 10.076, 11.999], [3.854, 3.534, 17.965], [0.986, 3.529, 7.291], [6.335, 0.138, 7.298], [9.635, 4.499, 11.062], [5.981, 1.94, 9.237], [3.45, 8.221, 9.066], [4.907, 9.695, 5.406], [1.262, 1.818, 11.142], [9.073, 8.654, 8.262], [0.802, 5.853, 13.133], [1.794, 5.941, 11.843], [8.94, 2.96, 20.014], [1.183, 5.794, 10.346], [6.048, 1.151, 11.784], [5.48, 9.703, 13.449], [6.284, 6.73, 10.685], [9.489, 2.126, 18.744], [2.406, 7.467, 12.008], [10.362, 5.085, 9.731], [6.342, 1.71, 7.653], [2.511, 9.424, 8.476], [1.383, 8.343, 5.966], [9.998, 9.065, 13.27], [2.467, 2.821, 7.414], [5.47, 8.047, 7.346], [5.261, 2.635, 6.837], [2.787, 8.815, 14.416], [9.355, 0.16, 6.603], [1.267, 4.969, 6.617], [10.402, 2.577, 6.527], [9.43, 6.233, 9.003], [3.481, 10.419, 5.818], [10.253, 1.352, 8.777], [1.709, 10.271, 9.578], [5.179, 6.391, 9.563], [2.72, 5.62, 6.296], [4.094, 3.844, 12.406], [3.019, 4.902, 11.893], [7.69, 2.924, 11.096], [5.132, 9.341, 11.042], [2.152, 1.436, 12.465], [7.583, 8.795, 6.018], [6.082, 9.27, 6.482], [6.203, 2.39, 10.772], [1.388, 2.578, 15.234], [8.838, 7.651, 9.495], [2.229, 6.995, 5.532], [9.917, 0.084, 11.03], [9.071, 9.065, 6.674], [2.196, 9.582, 5.248], [3.387, 2.434, 12.692], [1.453, 8.596, 7.572], [3.56, 4.339, 5.63], [7.269, 7.764, 9.897], [3.37, 10.364, 7.458], [9.618, 8.053, 10.859], [4.518, 7.212, 8.355], [3.714, 2.834, 6.316], [8.766, 2.16, 17.248], [7.236, 5.465, 10.936], [9.33, 9.321, 11.846], [8.148, 4.363, 11.681], [7.898, 4.604, 13.287], [0.523, 0.776, 10.092], [5.162, 3.558, 11.223], [3.457, 1.497, 5.387], [0.293, 9.738, 21.726], [3.797, 1.964, 21.934], [5.747, 8.768, 17.362], [4.124, 6.181, 17.127], [4.297, 0.264, 15.794], [7.296, 0.491, 23.315], [5.626, 3.375, 20.066], [7.292, 9.737, 21.728], [9.771, 0.512, 18.748], [5.394, 8.748, 20.028], [6.008, 2.703, 16.222], [5.544, 6.898, 23.746], [7.203, 5.069, 19.717], [3.795, 0.49, 23.313], [0.321, 9.425, 19.621], [7.156, 9.139, 19.101], [5.912, 9.725, 15.469], [2.044, 8.329, 22.21], [9.045, 3.082, 22.23], [9.043, 4.456, 23.699], [2.046, 1.641, 23.75], [9.112, 0.072, 16.654], [5.545, 8.328, 22.21], [2.45, 10.053, 15.954], [3.778, 8.845, 12.449], [3.952, 4.752, 19.682], [7.785, 3.772, 16.211], [3.641, 9.661, 19.521], [2.411, 2.055, 18.51], [7.294, 5.748, 23.325], [3.794, 5.748, 23.324], [2.236, 3.325, 20.118], [9.044, 6.897, 23.746], [5.543, 9.702, 23.677], [9.271, 5.616, 19.475], [2.042, 4.456, 23.699], [5.545, 3.08, 22.231], [5.442, 5.963, 19.885], [2.296, 3.954, 15.302], [2.23, 5.846, 19.518], [0.294, 5.747, 23.323], [8.45, 8.884, 17.394], [3.792, 4.488, 21.745], [0.295, 0.491, 23.313], [1.813, 0.397, 19.433], [10.416, 3.263, 15.372], [0.884, 5.149, 17.529], [0.293, 4.489, 21.744], [5.544, 4.456, 23.699], [7.295, 4.49, 21.744], [2.096, 8.492, 20.154], [0.295, 1.966, 21.935], [9.047, 9.701, 23.678], [2.043, 6.897, 23.744], [4.791, 4.414, 13.783], [3.794, 7.212, 21.929], [0.293, 7.211, 21.927], [9.045, 8.327, 22.211], [7.039, 0.496, 18.639], [0.43, 2.864, 18.515], [2.046, 3.08, 22.23], [9.045, 1.64, 23.752], [7.294, 7.211, 21.927], [7.296, 1.966, 21.936], [0.411, 7.943, 18.261], [9.135, 5.438, 16.181], [0.553, 4.676, 19.577], [5.547, 1.641, 23.753], [2.045, 9.703, 23.679], [4.151, 0.981, 18.798], [6.367, 5.27, 15.845], [3.79, 9.736, 21.725], [4.391, 4.106, 15.918], [2.192, 7.01, 17.662], [7.247, 4.018, 18.065], [2.936, 9.012, 17.606], [7.167, 6.755, 18.256], [8.956, 8.619, 20.071], [6.333, 5.936, 13.787], [7.605, 0.197, 15.399], [5.606, 7.036, 12.158], [1.136, 6.858, 15.694], [6.027, 7.64, 15.14], [1.425, 1.563, 13.953], [2.676, 10.435, 12.27], [0.96, 7.828, 13.852], [5.85, 2.147, 18.308], [0.483, 5.116, 15.784], [7.732, 9.577, 12.026], [5.803, 6.967, 16.913], [0.378, 10.061, 15.995], [9.219, 6.926, 17.738], [1.969, 1.658, 16.494]]}, "structure_after_r2SCAN": {"cell_angstrom": [10.5, 10.5, 29.0], "elements": "Si O O O O Si O Si O O O O O O O O Si O O O O Si Si O Si Si Si Si O O O O O O O O O Si O O O Si Si O O O Si O Si Si Si Si O O Si O O O O O O O Si Si O O Si Si O Si O O O O O O O Hf O O O O O O Hf Hf Hf Hf Hf Hf Hf O O Hf Hf Hf Hf Hf Hf Hf Hf Hf Hf O O O O O Hf O O O Hf O O Hf O O O O O O O O O O O O O Hf O O Hf O O O O O Hf O O O O O In In O O O O In O O O O O O In In Ti O Ti O In O", "tags": "000001100110010111111111100010001000000110111110011101001001010011111110221112121112121112222121111112212212211121221112221222122211222211122112111111111111111111111", "positions_angstrom": [[9.438, 1.567, 7.383], [3.667, 6.087, 7.543], [10.252, 8.343, 5.763], [7.912, 2.169, 7.536], [0.241, 3.894, 8.664], [6.328, 10.229, 11.776], [4.259, 3.365, 17.442], [0.986, 3.529, 7.291], [6.335, 0.138, 7.298], [9.714, 4.548, 11.063], [5.942, 1.888, 9.205], [3.45, 8.221, 9.066], [4.907, 9.695, 5.406], [1.474, 1.959, 10.876], [9.073, 8.654, 8.262], [0.87, 5.859, 13.091], [1.822, 6.025, 11.776], [9.396, 2.764, 19.431], [1.209, 5.848, 10.279], [6.176, 1.332, 11.762], [5.633, 9.695, 13.165], [6.305, 6.749, 10.659], [9.917, 1.968, 18.117], [2.352, 7.57, 11.898], [10.402, 5.108, 9.702], [6.342, 1.71, 7.653], [2.511, 9.424, 8.476], [1.383, 8.343, 5.966], [9.903, 8.935, 13.231], [2.467, 2.821, 7.414], [5.47, 8.047, 7.346], [5.261, 2.635, 6.837], [3.198, 8.859, 14.046], [9.355, 0.16, 6.603], [1.267, 4.969, 6.617], [10.402, 2.577, 6.527], [9.43, 6.233, 9.003], [3.481, 10.419, 5.818], [10.253, 1.352, 8.777], [1.695, 10.248, 9.547], [5.282, 6.348, 9.483], [2.72, 5.62, 6.296], [4.185, 3.963, 12.181], [3.078, 5.02, 11.763], [7.727, 3.086, 10.791], [5.325, 9.534, 10.732], [2.374, 1.487, 12.165], [7.583, 8.795, 6.018], [6.082, 9.27, 6.482], [6.236, 2.489, 10.654], [1.62, 2.55, 14.867], [8.908, 7.668, 9.49], [2.229, 6.995, 5.532], [10.162, 0.208, 11.18], [9.071, 9.065, 6.674], [2.196, 9.582, 5.248], [3.571, 2.517, 12.461], [1.453, 8.596, 7.572], [3.56, 4.339, 5.63], [7.354, 7.7, 9.914], [3.37, 10.364, 7.458], [9.752, 8.171, 10.759], [4.518, 7.212, 8.355], [3.714, 2.834, 6.316], [9.173, 1.981, 16.639], [7.287, 5.615, 11.38], [9.428, 9.401, 11.782], [8.268, 4.298, 11.696], [8.098, 4.235, 13.308], [0.61, 0.841, 10.05], [5.229, 3.72, 10.966], [3.457, 1.497, 5.387], [0.75, 9.522, 21.16], [4.254, 1.748, 21.369], [6.126, 8.704, 16.974], [4.556, 6.025, 16.855], [4.721, 0.303, 15.496], [7.753, 0.276, 22.749], [6.085, 3.213, 19.473], [7.749, 9.522, 21.162], [10.256, 0.354, 18.109], [5.869, 8.573, 19.522], [6.469, 2.665, 15.674], [6.001, 6.683, 23.18], [7.661, 4.893, 19.176], [4.252, 0.274, 22.748], [0.787, 9.299, 19.078], [7.628, 9.024, 18.633], [6.29, 9.681, 15.121], [2.501, 8.113, 21.645], [9.502, 2.866, 21.665], [9.5, 4.24, 23.134], [2.503, 1.426, 23.184], [9.538, -0.121, 16.062], [6.002, 8.113, 21.645], [2.917, 10.035, 15.594], [3.956, 8.839, 12.109], [4.396, 4.625, 19.13], [8.269, 3.7, 15.55], [4.139, 9.514, 18.989], [2.855, 1.903, 18.032], [7.751, 5.532, 22.759], [4.251, 5.533, 22.759], [2.66, 3.154, 19.577], [9.501, 6.682, 23.18], [6.0, 9.487, 23.112], [9.686, 5.506, 19.033], [2.499, 4.24, 23.134], [6.003, 2.865, 21.666], [5.897, 5.787, 19.404], [2.569, 3.884, 14.9], [2.629, 5.644, 19.016], [0.751, 5.532, 22.758], [8.841, 8.747, 16.842], [4.25, 4.273, 21.18], [0.752, 0.276, 22.748], [2.286, 0.239, 18.923], [10.657, 3.27, 14.95], [1.081, 5.152, 17.015], [0.75, 4.274, 21.178], [6.001, 4.241, 23.133], [7.752, 4.275, 21.179], [2.566, 8.316, 19.58], [0.752, 1.751, 21.369], [9.504, 9.485, 23.113], [2.5, 6.682, 23.178], [4.994, 4.516, 13.482], [4.252, 6.996, 21.363], [0.75, 6.996, 21.361], [9.502, 8.112, 21.645], [7.516, 0.372, 18.125], [0.861, 2.726, 17.926], [2.503, 2.865, 21.665], [9.502, 1.425, 23.187], [7.751, 6.996, 21.362], [7.754, 1.75, 21.37], [0.816, 7.881, 17.698], [9.495, 5.521, 15.526], [0.937, 4.502, 19.002], [6.004, 1.425, 23.187], [2.503, 9.488, 23.113], [4.624, 0.851, 18.312], [6.723, 5.251, 15.485], [4.247, 9.521, 21.16], [4.784, 4.026, 15.529], [2.598, 6.886, 17.258], [7.809, 3.953, 17.478], [3.397, 8.874, 17.116], [7.601, 6.695, 17.839], [9.431, 8.472, 19.522], [6.548, 5.973, 13.513], [7.981, 0.104, 14.892], [5.464, 7.152, 11.99], [1.776, 6.785, 15.286], [6.418, 7.628, 14.788], [1.564, 1.55, 13.582], [2.922, 10.511, 11.932], [1.152, 8.086, 13.801], [6.336, 2.011, 17.716], [0.829, 5.167, 15.149], [7.855, 9.755, 11.75], [6.212, 6.869, 16.573], [0.827, 9.767, 15.396], [9.652, 6.777, 17.263], [2.23, 1.544, 16.044]]}, "run_times": ["melt and quench of 2 cells with the learned potential PET-MAD, 64 runs (165 atoms): 2,012 to 5,506 s each on 4 vCPUs (AMD EPYC, Intel Xeon).", "r²SCAN relaxation, 127 runs (165 atoms): 102 to 1,129 s each on 16 vCPUs (AMD EPYC, Intel Xeon).", "HSE06 single point, 4 runs (165 atoms): 474 to 1,427 s each on 16 vCPUs (AMD EPYC, Intel Xeon)."]}